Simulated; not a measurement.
{"formula": "Ca2YOsO6", "space_group": "P2_1/c", "property": "Bader charges", "method": {"name": "r²SCAN, with Bader's analysis of the density", "program": "our DFT code", "known_error": "In our tests on over 100 crystals, our DFT code's and VASP's mean charges of an element differed by 0.01 e in the median, and by about 0.3 e at most, in perchlorates, where our DFT code's match a calculation with all the electrons."}, "notes": ["A Bader charge is not an oxidation state: in a salt it's usually smaller, and in an alloy it also counts how the atoms share the space.", "Our own script averages the atoms' charges, and gives any maximum of the density on a bond between two like atoms of a non-metal or metalloid to those atoms.", "The values leave out spin–orbit coupling.", "The remaining notes are on the crystal's structure and ground state.", "A non-collinear magnetic order, of which none was calculated, may be lower.", "With spin–orbit coupling a gap in r²SCAN is usually too narrow, so it needn't be nearer the real one than the gap without.", "The magnetic orders were compared without spin–orbit coupling, which is strong on Os, and can change which is lowest.", "r²SCAN can choose the wrong magnetic order, or give one to a crystal that really has none."], "caution": "The crystal's structure or ground state is in some doubt; see the notes after the results.", "values": {"mean_charges_e": {"Ca": 1.6, "Y": 2.2, "Os": 2.35, "O": -1.29}, "mean_basin_volumes_Å3": {"Ca": 11.9, "Y": 12.0, "Os": 10.7, "O": 13.6}}, "structure": {"cell": {"a": 5.556, "b": 5.78, "c": 9.696, "beta": 124.5}, "sites": [["Ca", "4e", 0.2653, 0.0562, 0.7488], ["Y", "2a", 0, 0, 0], ["Os", "2d", 0.5, 0, 0.5], ["O", "4e", 0.1576, 0.0452, 0.2681], ["O", "4e", 0.2683, 0.6856, 0.0544], ["O", "4e", 0.3836, 0.2169, 0.0623]], "relaxed_in": "r²SCAN", "starting_structure": "a calculated one from the Alexandria database"}, "ground_state": {"method": "r²SCAN", "program": "our DFT code", "energy_above_hull_meV_per_atom": 4, "magnetic_order": "antiferromagnetic"}, "notes_on_the_results": {"notes": ["The remaining notes are on the crystal's structure and ground state.", "Without a U, the gap in r²SCAN of a compound with moments on an open d shell can be several times too narrow."]}, "run_times": {"this_property": ["Our DFT code, r²SCAN single point with Bader charges (20 atoms, 150 k-points, spin-polarised): 25 s on 16 vCPUs (AMD EPYC)."]}}